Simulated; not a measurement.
{"property": "hyperfine couplings of a paramagnetic defect, as ESR and ENDOR would see them", "host": "germanium", "formula": "Ge", "defect": "C on a site of Ge next to a vacancy of Ge", "symbol": "C_Ge–v_Ge", "charge": -3, "spin_S": "1/2", "method": "Every coupling is calculated by DFT, and not measured, in the plane-wave PAW program VASP 6.6.1 (a patched build), with the tensors as in Szász, Hornos, Marsman and Gali (Phys. Rev. B 88, 075202). Each is under its method's name: the screened hybrid HSE06; DD-PBE0, an unscreened hybrid with a share of 1/ε∞ = 0.065 of exact exchange (with ε∞ from HSE06 in our DFT code); the meta-GGA r²SCAN; or the GGA PBEsol. With less exact exchange a trapped carrier tends to spread further. The cell has 216 sites, on the measured lattice (at 298 K, doi:10.1107/S0021889875010965), with one mean-value k-point, a cutoff of 400 eV and the PAW files C and Ge_GW. The starting structure and the spin came from an earlier search over sites, shapes and spins, in r²SCAN and HSE06 in our DFT code. HSE06 relaxed it at that spin, aiming at forces under 0.05 eV/Å. Each method was then made self-consistent at that one structure and spin, from HSE06's orbitals. To show the one k-point's error, which is probably smaller in the hybrids, PBEsol was also run on a 2×2×2 Monkhorst–Pack mesh. The contact term includes VASP's perturbative term for the core's polarisation at C, which VASP finds with a GGA's potential in every method. It leaves out the frozen core's polarisation at Ge. No quadrupole coupling is given for Ge, as the field gradient there depends too much on the PAW file or on spin–orbit coupling. The calculation is scalar-relativistic, with no spin–orbit coupling, and so has no g shift and no orbital term. It has no vibrations either. Nuclear spins, moments and abundances are from EasySpin's table, after Stone (IAEA INDC(NDS)-0658 and 0650).", "lab_check": "For nuclei other than transition-metal guests' own, the method passed its check against 73 measured couplings of 45 centres: HSE06's median error in a coupling's size was 7%, with 65 within 30%. DD-PBE0's was 7%, r²SCAN's 10% and PBEsol's 19%. HSE06's median error in 16 measured quadrupole couplings' sizes was 8%, and 58 of 71 centres had the point group of their source's model. Signs weren't checked, and many of the measured values were read from abstracts or from others' tables. Another 8 measured centres have no finished calculation.", "known_error": "In tests in HSE06 on a few centres, the largest coupling of the atom with the most spin changed by up to 7% in a cell twice as large (5 centres, in SiC, AlN, Si₃N₄ and HfO₂), by up to 3% with a higher cutoff and finer grids (9 centres), and by under 1% when relaxed further (10). In the first two of those tests, weaker couplings changed by up to 11% and 6%. All of those were at the Γ point. For five more centres in smaller cells of InGaZnO₄, In₂O₃ and ZnO, three of them at a mean-value point, the higher cutoff and finer grids changed none by over 4%. In narrower gaps the spin reaches further, and the errors are larger: for Se⁺ in Si, in PBEsol, 512 sites on a mesh changed the nearest Si's coupling by about 20%, and a weaker one by over a factor of two. Each PAW file was tested on a few small radicals or free ions, against all-electron X2C in PySCF in the same functional, with the coupling's operator by our own code. Each isotope below has VASP's error in a for the worst test with s-like spin, and for the worst with pure p or d spin, whose a comes from polarisation alone, where there was such a test. Those errors are percentages of the all-electron HSE06 value, and a positive one lies on the side away from zero. With p or d spin, much of r²SCAN's and PBEsol's difference from HSE06 in a is this error in the core's treatment, so b and the atoms' spins compare the functionals more fairly. The field gradients weren't tested in that way. Quadrupole couplings of B, Zn, Ga, Ge and In may be somewhat off. Searching 61 defects again, with three times the random moves, found a lower state at 7 of their 183 stable charges (4%).", "definitions": "Couplings are for H = S·A·I, with the state's whole spin S, and include the sign of the isotope's magnetic moment. The isotropic part a is the contact term. The axial part b is half of the dipolar principal value of largest size, so an axial tensor has a + 2b along its axis and a − b across it. At g = 2, 28.0 MHz splits a line by 1 mT. Vzz is the electric field gradient's principal value of largest size, and η is |Vxx − Vyy|/|Vzz|. In the methods other than HSE06, b and Vzz are from the principal values whose axes lie nearest to HSE06's. An atom's spin is the net spin, in electrons, of all the space that is nearer to it than to any other atom, so a vacancy's is shared among its neighbours. The parts by angular momentum are those within its PAW sphere, which misses much of a diffuse orbital and can take in some of a neighbour's. Places are in Å from the defect's middle. They and the axes are in the Cartesian frame of the primitive cell below. A small v is a vacancy.", "structure_in_HSE06": {"in_words": "One C lies 0.54 Å from a 4-fold site of Ge, with 3 Ge at 1.99 to 2.00 Å. A 4-fold site of Ge is empty, 2.99 Å from the C.", "atoms_as_element_x_y_z_spin": ["C -0.86 0.86 0.86 0.61", "Ge 1.99 0.17 -1.99 0.00", "Ge -0.24 -1.98 -2.05 0.01", "Ge 2.05 -1.98 0.24 0.01", "Ge -1.81 1.81 -0.62 -0.01", "Ge 0.62 1.81 1.81 -0.01", "Ge -1.81 -0.61 1.81 -0.01"]}, "spin_on_all_atoms_by_element": {"HSE06": {"C": 0.61, "Ge": 0.39}, "DD-PBE0": {"C": 0.44, "Ge": 0.56}, "r²SCAN": {"C": 0.57, "Ge": 0.43}, "PBEsol": {"C": 0.34, "Ge": 0.66}, "PBEsol on the mesh": {"C": 0.27, "Ge": 0.73}}, "isotopes": {"¹³C": {"I": "1/2", "γ/2π_MHz/T": 10.708, "natural_abundance_percent": 1.07, "tests_on_radicals": {"with s-like spin": {"all_electron_a_in_HSE06_MHz": 288, "VASP's_error_percent": {"HSE06": 1, "r²SCAN": 9, "PBEsol": 5}}, "with pure p spin": {"all_electron_a_in_HSE06_MHz": 83.2, "VASP's_error_percent": {"HSE06": 5, "r²SCAN": 40, "PBEsol": 19}}, "VASP's_error_in_b_in_HSE06_percent": 3}}, "⁷³Ge": {"I": "9/2", "γ/2π_MHz/T": -1.49, "Q_barn": -0.19, "natural_abundance_percent": 7.73, "tests_on_radicals": {"with s-like spin": {"all_electron_a_in_HSE06_MHz": -209, "VASP's_error_percent": {"HSE06": 1, "r²SCAN": -2, "PBEsol": 1}}, "with pure p spin": {"all_electron_a_in_HSE06_MHz": -60.2, "VASP's_error_percent": {"HSE06": -3, "r²SCAN": -14, "PBEsol": 0}}, "VASP's_error_in_b_in_HSE06_percent": 1}}}, "about_the_shells": "No symmetry was imposed on the runs. The approximate point group has those of the crystal's operations that keep the nearby atoms within 0.07 Å (0.2 Å in a flexible network, if its bonds match), and the main spins and their couplings within 15%, in HSE06 or on a mesh if one was run. Spins and tensors are averaged over it, since the supercell and its k-point often have less symmetry than the defect. Where they split like nuclei by more than that, the group found is too low. A shell is the nuclei of one element that lie about as far from the defect's middle and whose principal values match within about 5% of the largest, by symmetry or by chance. Its values are their mean, and its place, neighbours and axis are those of one of them. Only the defect's own atoms, those with the most spin and the most strongly coupled are given, and none that lies nearly as close to the defect's image in the next cell. The values are for one frozen structure, whose spin can be gathered on fewer atoms than ESR finds. A real centre that hops or tunnels between like distortions shows their average, and one on another of the host's sites may differ.", "shells": [{"nucleus": "¹³C", "count": 1, "role": "the defect's own and the one with the most spin in HSE06", "place_Å": "-0.86 0.86 0.86", "neighbours": "3 Ge at 1.99 to 2.00 Å", "spin_on_each_atom": {"HSE06": 0.614, "DD-PBE0": 0.442, "r²SCAN": 0.57, "PBEsol": 0.337, "PBEsol on the mesh": 0.274}, "spin_in_its_sphere_in_HSE06": {"s": 0.024, "p": 0.305}, "isotropic_a_MHz": {"HSE06": 97.6, "DD-PBE0": 57.7, "r²SCAN": 137, "PBEsol": 42.6, "PBEsol on the mesh": 34.7}, "core's_part_of_a_in_HSE06_MHz": -64.6, "axial_b_MHz": {"HSE06": 52.8, "DD-PBE0": 39.0, "r²SCAN": 50.8, "PBEsol": 28.9, "PBEsol on the mesh": 23.2}, "principal_values_in_HSE06_MHz": [203, 44.9, 44.7], "axis_of_b_in_HSE06": "-0.57 0.60 0.57"}, {"nucleus": "⁷³Ge", "count": 2, "place_Å": "-3.36 3.36 0.56", "from_the_nearest_atom_with_the_most_spin_Å": 3.54, "neighbours": "4 Ge at 2.45 to 2.49 Å", "spin_on_each_atom": {"HSE06": 0.043, "DD-PBE0": 0.039, "r²SCAN": 0.042, "PBEsol": 0.034, "PBEsol on the mesh": 0.027}, "spin_in_its_sphere_in_HSE06": {"s": 0.005, "p": 0.025, "d": 0.001}, "isotropic_a_MHz": {"HSE06": -15.8, "PBEsol": -12.1, "PBEsol on the mesh": -8.23}, "axial_b_MHz": {"HSE06": -2.8, "DD-PBE0": -2.47, "r²SCAN": -2.75, "PBEsol": -2.06, "PBEsol on the mesh": -1.6}, "principal_values_in_HSE06_MHz": [-21.4, -13.1, -12.8], "axis_of_b_in_HSE06": "-0.58 0.62 0.52"}, {"nucleus": "⁷³Ge", "count": 1, "place_Å": "-3.36 0.56 3.36", "from_the_nearest_atom_with_the_most_spin_Å": 3.55, "neighbours": "4 Ge at 2.44 to 2.48 Å", "spin_on_each_atom": {"HSE06": 0.04, "DD-PBE0": 0.035, "r²SCAN": 0.038, "PBEsol": 0.03, "PBEsol on the mesh": 0.026}, "spin_in_its_sphere_in_HSE06": {"s": 0.004, "p": 0.023}, "isotropic_a_MHz": {"HSE06": -13.4, "DD-PBE0": -9.34, "r²SCAN": -12.6, "PBEsol": -8.64, "PBEsol on the mesh": -8.08}, "axial_b_MHz": {"HSE06": -2.57, "DD-PBE0": -2.2, "r²SCAN": -2.5, "PBEsol": -1.83, "PBEsol on the mesh": -1.58}, "principal_values_in_HSE06_MHz": [-18.5, -10.9, -10.7], "axis_of_b_in_HSE06": "0.59 -0.56 -0.59"}, {"nucleus": "⁷³Ge", "count": 3, "place_Å": "0.62 1.81 1.81", "from_the_nearest_atom_with_the_most_spin_Å": 1.99, "neighbours": "1 C at 1.99 Å and 3 Ge at 2.49 to 2.51 Å", "spin_on_each_atom": {"HSE06": -0.012, "DD-PBE0": -0.002, "r²SCAN": -0.016, "PBEsol": 0.003, "PBEsol on the mesh": 0.002}, "spin_in_its_sphere_in_HSE06": {"s": -0.004, "p": -0.019, "d": 0.01}, "isotropic_a_MHz": {"HSE06": 12.2, "DD-PBE0": 7.28, "r²SCAN": 8.61, "PBEsol": 5.36, "PBEsol on the mesh": 4.73}, "axial_b_MHz": {"HSE06": -0.53, "DD-PBE0": -0.22, "r²SCAN": -0.59, "PBEsol": -0.06, "PBEsol on the mesh": -0.07}, "principal_values_in_HSE06_MHz": [13.0, 12.4, 11.1], "axis_of_b_in_HSE06": "-0.02 -0.70 0.71"}, {"nucleus": "⁷³Ge", "count": 2, "place_Å": "2.05 -1.98 0.24", "from_the_nearest_atom_with_the_most_spin_Å": 4.12, "neighbours": "3 Ge at 2.50 to 2.51 Å", "spin_on_each_atom": {"HSE06": 0.007, "DD-PBE0": 0.012, "r²SCAN": 0.009, "PBEsol": 0.014, "PBEsol on the mesh": 0.018}, "spin_in_its_sphere_in_HSE06": {"s": 0.002, "p": 0.003}, "isotropic_a_MHz": {"PBEsol": -11.4, "PBEsol on the mesh": -16.0}, "axial_b_MHz": {"HSE06": -0.36, "DD-PBE0": -0.55, "r²SCAN": -0.45, "PBEsol": -0.61, "PBEsol on the mesh": -0.5}, "principal_values_in_HSE06_MHz": [-9.66, -8.67, -8.52], "axis_of_b_in_HSE06": "0.72 -0.65 0.24"}, {"nucleus": "⁷³Ge", "count": 2, "place_Å": "-4.78 4.78 -0.86", "from_the_nearest_atom_with_the_most_spin_Å": 5.8, "neighbours": "4 Ge at 2.45 to 2.46 Å", "spin_on_each_atom": {"HSE06": 0.015, "DD-PBE0": 0.015, "r²SCAN": 0.015, "PBEsol": 0.014, "PBEsol on the mesh": 0.01}, "spin_in_its_sphere_in_HSE06": {"s": 0.001, "p": 0.009}, "isotropic_a_MHz": {"HSE06": -2.11, "DD-PBE0": -1.75, "r²SCAN": -2.37, "PBEsol": -2.59, "PBEsol on the mesh": -1.89}, "axial_b_MHz": {"HSE06": -1.0, "DD-PBE0": -0.96, "r²SCAN": -1.01, "PBEsol": -0.89, "PBEsol on the mesh": -0.61}, "principal_values_in_HSE06_MHz": [-4.11, -1.23, -0.99], "axis_of_b_in_HSE06": "-0.63 0.66 -0.41"}, {"nucleus": "⁷³Ge", "count": 1, "place_Å": "-4.78 -0.86 4.78", "from_the_nearest_atom_with_the_most_spin_Å": 5.81, "neighbours": "4 Ge at 2.45 to 2.46 Å", "spin_on_each_atom": {"HSE06": 0.013, "DD-PBE0": 0.011, "r²SCAN": 0.012, "PBEsol": 0.009, "PBEsol on the mesh": 0.01}, "spin_in_its_sphere_in_HSE06": {"s": 0.001, "p": 0.007}, "isotropic_a_MHz": {"HSE06": -2.23, "DD-PBE0": -1.8, "r²SCAN": -2.21, "PBEsol": -2.81, "PBEsol on the mesh": -1.8}, "axial_b_MHz": {"HSE06": -0.79, "DD-PBE0": -0.69, "r²SCAN": -0.76, "PBEsol": -0.57, "PBEsol on the mesh": -0.62}, "principal_values_in_HSE06_MHz": [-3.82, -1.56, -1.32], "axis_of_b_in_HSE06": "0.63 0.46 -0.63"}, {"nucleus": "⁷³Ge", "count": 3, "place_Å": "-6.22 3.39 3.39", "from_the_nearest_atom_with_the_most_spin_Å": 6.43, "neighbours": "4 Ge at 2.45 Å", "spin_on_each_atom": {"HSE06": 0.008, "DD-PBE0": 0.01, "r²SCAN": 0.009, "PBEsol": 0.01, "PBEsol on the mesh": 0.008}, "spin_in_its_sphere_in_HSE06": {"s": 0.001, "p": 0.005}, "isotropic_a_MHz": {"HSE06": -1.9, "DD-PBE0": -1.27, "r²SCAN": -2.05, "PBEsol": -1.15, "PBEsol on the mesh": -0.97}, "axial_b_MHz": {"HSE06": -0.56, "DD-PBE0": -0.69, "r²SCAN": -0.63, "PBEsol": -0.69, "PBEsol on the mesh": -0.51}, "principal_values_in_HSE06_MHz": [-3.02, -1.34, -1.33], "axis_of_b_in_HSE06": "-0.55 0.67 0.50"}], "agreement_between_methods": {"about": "Each is against HSE06. The overlap is 1 − Σ|s − s′|/Σ(|s| + |s′|) over all atoms, and is 1 where their spins are the same. The counts and the mean are over the shells above that have a principal value of 5 MHz or more in HSE06, and the mean is of the changes' sizes, in the principal value whose axis lies nearest to that of HSE06's largest.", "DD-PBE0": {"overlap_of_the_atoms'_spins": 0.82, "shells_with_the_same_sign_of_a": "5 of 5", "same_strongest_shell": true, "mean_change_in_the_largest_principal_value_percent": 30}, "r²SCAN": {"overlap_of_the_atoms'_spins": 0.94, "shells_with_the_same_sign_of_a": "5 of 5", "same_strongest_shell": true, "mean_change_in_the_largest_principal_value_percent": 13}, "PBEsol": {"overlap_of_the_atoms'_spins": 0.7, "shells_with_the_same_sign_of_a": "5 of 5", "same_strongest_shell": true, "mean_change_in_the_largest_principal_value_percent": 40}}, "host_crystal": {"space_group": "Fd-3m", "primitive_cell_Å": ["0.0000 2.8289 -2.8289", "-2.8285 -2.8288 0.0000", "0.0000 2.8289 2.8289"], "supercell_matrix": [[3, 6, 3], [3, 0, 3], [3, 0, -3]], "nearest_image_Å": 17}, "run_times": ["a rough start in PBEsol or PBEsol+U, an HSE06 relaxation, and the couplings in HSE06 and then in the three other methods, and in PBEsol on a mesh, in VASP (215 atoms): 11,416 s on 32 vCPUs (Intel Xeon)."]}